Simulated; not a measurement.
{"formula": "YAuSi", "space_group": "P6_3/mmc", "property": "Bader charges", "method": {"name": "r²SCAN, with Bader's analysis of the density", "program": "our DFT code", "known_error": "In our tests on over 100 crystals, our DFT code's and VASP's mean charges of an element differed by 0.01 e in the median, and by about 0.3 e at most, in perchlorates, where our DFT code's match a calculation with all the electrons."}, "notes": ["A Bader charge is not an oxidation state: in a salt it's usually smaller, and in an alloy it also counts how the atoms share the space.", "Our own script averages the atoms' charges, and gives any maximum of the density on a bond between two like atoms of a non-metal or metalloid to those atoms.", "Electrons between the atoms, as in an electride, count as an atom's unless the density has a maximum there.", "The values leave out spin–orbit coupling.", "The remaining notes are on the crystal's structure and ground state.", "A measured crystal that otherwise matches it is reported with a distortion to a lower symmetry, which the calculated one lacks."], "structure": {"cell": {"a": 4.248, "c": 7.941}, "sites": [["Y", "2a", 0, 0, 0], ["Au", "2c", "1/3", "2/3", 0.25], ["Si", "2d", "1/3", "2/3", 0.75]], "relaxed_in": "r²SCAN", "starting_structure": "a calculated one from the Open Quantum Materials Database"}, "values": {"mean_charges_e": {"Y": 1.82, "Au": -1.62, "Si": -0.2}, "mean_basin_volumes_Å3": {"Y": 15.4, "Au": 27.1, "Si": 19.6}}, "ground_state": {"method": "r²SCAN", "program": "our DFT code", "energy_above_hull_meV_per_atom": 0, "magnetic_order": "none"}, "run_times": {"this_property": ["Our DFT code, r²SCAN single point with Bader charges (6 atoms, 1,008 k-points): 10 s on 4 vCPUs (AMD EPYC)."]}}